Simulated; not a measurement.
{"formula": "TbMnSi", "space_group": "P4/nmm", "property": "surface energy and work function", "of": {"face": "(0 0 1)", "termination": "Tb, with Si at 0.91 Å beneath it as cut"}, "method": {"name": "r²SCAN on a slab", "program": "our DFT code", "known_error": "In our r²SCAN tests on four faces of Fe and Ni, work functions were 0.25 to 1.0 eV too low, and Fe's mean surface energy matched measurement; other magnets' are untested."}, "notes": ["The slab was started in the crystal's magnetic order, and no other was tried at the face.", "The surface stress is rough: in our test on one face of a metal, it went from 0.8 to 1.9 N/m with the mesh and the thickness.", "The moments are sizes, for each element's outermost atoms, however deep those lie. Each is within a sphere whose radius is about 0.4 of its atom's shortest bond, so a change in that bond at the face changes the value by that alone.", "The cut breaks 24.7 Tb–Tb (3.60 Å) and 12.3 Tb–Si (3.11 Å) bonds per nm², for the two new faces together.", "The slab is bare and stoichiometric. A learned potential (PET-OMat) chose its cut and starting positions, from which r²SCAN relaxed it. A reconstruction may have been missed, and no other thickness was tried.", "The remaining notes are on the crystal's structure and ground state.", "Tb is calculated as trivalent, with its 4f electrons held in the core, so their moment and levels are left out. Its PAW file is pslibrary's, regenerated with an added f projector that was set by agreement with VASP.", "r²SCAN can give a metal moments that are too large, or that the real one lacks, and can choose the wrong order.", "r²SCAN's large moments on Mn made several metals' volumes over 5% too large in our tests."], "values": {"surface_energy_J_per_m2": 1.03, "work_function_eV": 2.66, "tensile_surface_stress_averaged_over_directions_N_per_m": 1.3, "outer_atoms_move_out_from_slab_middle_A": {"Tb": -0.18}, "moment_within_spheres_of_topmost_atoms_μB": {"Mn": 3.41}, "their_moment_within_spheres_in_the_crystal_μB": {"Mn": 3.6}}, "structure": {"origin_choice": 2, "cell": {"a": 4.027, "c": 7.17}, "sites": [["Tb", "2c", 0.25, 0.25, 0.3464], ["Mn", "2a", 0.75, 0.25, 0], ["Si", "2c", 0.25, 0.25, 0.7804]], "relaxed_in": "r²SCAN", "starting_structure": "a measured one from the Crystallography Open Database", "slab": {"atoms": 12, "thickness_A": 14.3, "surface_cell": {"a": 4.03, "b": 4.03, "gamma": 90.0}}}, "ground_state": {"method": "r²SCAN", "program": "our DFT code", "energy_above_hull_meV_per_atom": 0, "magnetic_order_without_4f_moments": "antiferromagnetic"}, "run_times": {"this_property": ["The learned potential PET-OMat, first guess at the structure, which DFT may not use (6 atoms): 9 s on 4 vCPUs (AMD EPYC).", "The learned potential PET-OMat, screening and relaxations of candidate slabs, 3 runs (at most 96 atoms): from 29 s (1 face) to 87 s (12 faces) on 16 vCPUs, summing to 2.7 min.", "Our DFT code, r²SCAN relaxation in a fixed cell, 3 runs (spin-polarised, cell with vacuum): from 28 s (12 atoms, 81 k-points, 5 steps) to 3.1 min (30 atoms, 27 k-points, 6 steps) on 16 vCPUs (AMD EPYC), summing to 5.5 min.", "Our DFT code, r²SCAN single point, 6 runs (spin-polarised): from 22 s (12 atoms, 196 k-points, cell with vacuum) to 4.2 min (30 atoms, 56 k-points, cell with vacuum) on 16 vCPUs (AMD EPYC), summing to 10 min.", "Together these used 4.9 vCPU-hours.", "These runs were for 3 cuts of its faces together."]}}